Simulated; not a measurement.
{"formula": "CdS", "space_group": "P6_3mc", "property": "point defect", "of": {"defect": "Y on Cd's site", "site": ["Cd", "2b", "1/3", "2/3", 0.1665]}, "method": {"name": "r²SCAN+rVV10 supercell at one k-point, searched from several starting structures in PBEsol, corrected for its size, and set against HSE06's band edges", "program": "VASP 6.6.1, with our DFT code for the band edges and the permittivity, and pydefect 0.10.1 for the correction"}, "notes": ["Charges from +1 to −1 were calculated, in a supercell of 84 atoms whose images lie 11.0 Å apart. There, at one mean-value k-point, away from Γ, VASP relaxed 13 defect structures with PBEsol, and then, with r²SCAN+rVV10, the best at each charge that the defect held. A relaxation stops, often at its first step in the second functional, once it is predicted to gain under 4 meV more in the first or 8 meV in the second, and that gain is counted. One that runs out of steps may have up to 50 meV left. The size correction (after Kumagai and Oba) uses a static permittivity of 8.8 to 8.9 by axis. Of three sites it is on the one that is lowest at a charge of +1, by 0.02 and 0.04 eV in PBEsol. Its other charges were started only there, and on another site its levels may differ.", "Only the nearest neighbours are listed, so longer bonds may be left out.", "The remaining notes are on the crystal's structure and ground state.", "A crystal with this formula and space group has been made, but this one began from another, predicted structure, and needn't have the same arrangement of atoms.", "The gap in r²SCAN+rVV10 is typically 20 to 30% too narrow, by our tests."], "caution": "Some of these results are doubtful; see the notes after them.", "structure": {"cell": {"a": 4.139, "c": 20.245}, "sites": [["Cd", "2a", 0, 0, 0], ["Cd", "2b", "1/3", "2/3", 0.1665], ["Cd", "2b", "1/3", "2/3", 0.8332], ["S", "2a", 0, 0, 0.1252], ["S", "2b", "1/3", "2/3", 0.2917], ["S", "2b", "1/3", "2/3", 0.9584]], "relaxed_in": "r²SCAN+rVV10", "starting_structure": "a calculated one from the Alexandria database"}, "values": {"host_band_gap_eV": 2.17, "stable_charges": [1, 0], "transition_levels": [{"charges": "+1/0", "above_valence_band_eV": 2.14, "below_conduction_band_eV": 0.03, "kind": "shallow donor"}], "formation_energy_with_fermi_level_at_valence_band_top_eV": {"+1": -0.83, "0": 1.31}, "formation_energy_with_fermi_level_in_mid_gap_eV": 0.25, "growth_for_these_energies": {"favours_the_defect": "most", "chemical_potentials_from_elements_at_0_K_eV": {"Y": -3.71, "Cd": 0.0}, "in_equilibrium_with": ["elemental Cd", "solid Y₂S₃ from the Materials Project"]}}, "ground_state": {"method": "r²SCAN+rVV10", "program": "our DFT code", "energy_above_hull_meV_per_atom": 0, "magnetic_order": "none"}, "notes_on_the_results": {"notes": ["Aligned by the mean electrostatic potential, HSE06's valence-band top lies 0.37 eV below r²SCAN+rVV10's, and its conduction-band bottom 0.26 eV above r²SCAN+rVV10's, whose gap is 1.53 eV with the supercell's settings. Unless it is said below, a deep level stays put while those edges move, so its depth changes by that edge's shift.", "The level (+1/0) is shallow: no deeper state of its electron was found by a search that began in PBEsol, and a hydrogen-like model with a calculated band mass of 0.16 free-electron masses binds it by roughly 0.028 eV.", "At a charge of +1, it has 4 S at 2.60 Å, where Cd had 4 S at 2.53 Å.", "At a charge of −1 the extra electrons spread widely from each of the search's usual starting structures that settled in PBEsol, whose conduction band lies too low. So four distorted starting structures were relaxed again at a k-point where that band lies 0.60 eV higher. The lowest structure that kept those electrons localised was relaxed in r²SCAN+rVV10 at the usual k-point, and kept them there too.", "With the Fermi level at the valence-band top, the formation energy is 4.98 eV at a charge of −1. By these runs that charge is never stable, and in a larger cell the defect may not keep it.", "With the Fermi level less than 0.83 eV above the valence-band top its energy is below zero, so it would form until it had pushed the Fermi level back."], "on_the_method": {"known_error": "Twenty donors' levels were 0.15 eV from measured ones on average, but the seven deeper than 0.1 eV were 0.4 off and the worst 1.4; formation energies were 0.5 eV off for Schottky and Frenkel pairs, nearly all in halides, and a like calculation of neutral oxygen vacancies was 0.8 eV off."}}, "run_times": {"this_property": ["Our DFT code, r²SCAN single point, 2 runs (12 atoms): 14 s (72 k-points) and 17 s (162 k-points) on 4 vCPUs (Intel Xeon).", "Our DFT code, r²SCAN single point with band energies, 2 runs (12 atoms, 72 k-points): 14 s (bands at 3 k-points) and 25 s (bands at 32 k-points) on 4 vCPUs (Intel Xeon).", "Our DFT code, HSE06 single point (12 atoms, 72 k-points): 48 s on 16 vCPUs (AMD EPYC).", "Our DFT code, r²SCAN single point with band energies (12 atoms, 98 k-points, bands at 4 k-points): 17 s on 4 vCPUs (AMD EPYC).", "Our DFT code, r²SCAN DFPT Γ-point phonons, permittivity and Born charges with their ground state (12 atoms, 98 k-points, 200-point k-mesh for the density and further k-points of its own for the field's response): 59 s on 16 vCPUs (AMD EPYC).", "pydefect, finite-size charge corrections, 13 runs: 2 to 3 s each on 4 vCPUs (AMD EPYC), summing to 35 s.", "Its runs, timed or not, include those on the perfect crystal, and any on an element, but not those behind its hull of competing phases."]}}